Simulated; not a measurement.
{"formula": "BN", "space_group": "P6_3/mmc", "property": "point defect", "of": {"defect": "Ce on B's site"}, "method": {"name": "HSE06 supercell at one k-point, with the atoms relaxed from where r²SCAN+rVV10 left them after a search in PBEsol, and corrected for its size", "program": "VASP 6.6.1, with our DFT code for the band gap and the permittivities, and pydefect 0.10.1 for the correction", "known_error": "Levels of a 4f shell weren't checked against measurement, but in r²SCAN Eu's lay 1.1 and 2.9 eV nearer the valence band, in two crystals, than an empirical model of spectra puts them; those tests had no relaxation in the hybrid. This method failed a later check on impurities of many sorts, though it would have passed without the cases in Ge. It missed 11 of 52 measured levels, and we allowed at most a fifth. With each missed one put at a band edge, it was off by 17% of the gap on average, and a guess of mid-gap by 24%. That leaves out 54 more, which it hadn't settled or hadn't been run for. Of the 33 in hosts other than Ge it missed 2, and was off by 9%, against that guess's 24%."}, "notes": ["Charges from +2 to −3 were calculated, in a supercell of 96 atoms whose images lie 9.9 Å apart. There, at one mean-value k-point, away from Γ, VASP relaxed 20 defect structures with PBEsol, and then, with r²SCAN+rVV10, the best at each charge that the defect held. A relaxation stops, often at its first step in the second functional, once it is predicted to gain under 4 meV more in the first or 8 meV in the second, and that gain is counted. One that runs out of steps may have up to 50 meV left. The size correction (after Kumagai and Oba) uses a static permittivity of 3.2 to 6.3 by axis.", "Each charge's spin was chosen at a k-point that splits degenerate levels, and in PBEsol unless another came close there, so a higher one may be the true one. Only the nearest neighbours are listed, so longer bonds may be left out.", "The remaining notes are on the crystal's structure and ground state.", "The gap in r²SCAN+rVV10 is typically 20 to 30% too narrow, by our tests."], "caution": "Some of these results are doubtful; see the notes after them.", "values": {"stable_charges": null, "transition_levels": null}, "structure": {"cell": {"a": 2.501, "c": 6.526}, "sites": [["B", "2c", "1/3", "2/3", 0.25], ["N", "2d", "1/3", "2/3", 0.75]], "relaxed_in": "r²SCAN+rVV10", "starting_structure": "a measured one from the Crystallography Open Database"}, "ground_state": {"method": "r²SCAN+rVV10", "program": "our DFT code", "energy_above_hull_meV_per_atom": 0, "magnetic_order": "none"}, "notes_on_the_results": {"notes": ["The defect's levels aren't settled, since at a charge of −1 and −3 the whole cell rearranged. Started from the same rearrangement, the perfect supercell gains nothing that matters in PBEsol, so the rearrangement is the defect's own, and reaches too far for this cell. The study goes on without counting those runs of the defect, so none of the numbers below is settled.", "VASP then relaxed the perfect cell and eight of the defect's structures in HSE06, on the same lattice but without dispersion forces. The perfect cell's atoms hardly moved. The valence-band top is the perfect cell's highest level, moved by r²SCAN's step from its k-point to the true top, and the gap of 5.5 eV is HSE06's by our DFT code.", "As the Fermi level rises through the gap, the defect's charge goes from +1 to 0, then −1. (+1/0) lies 2.12 eV above the valence-band top and 3.40 eV below the conduction-band bottom. (0/−1) lies 5.01 eV above the valence-band top and 0.50 eV below the conduction-band bottom.", "Counting from the valence-band top, the study from r²SCAN+rVV10's energies, in the same gap, has (+1/0) at 2.48 eV; (0/−1) at 4.70 eV.", "At a charge of +1, it has 3 N at 2.08 Å, where B had 3 N at 1.44 Å, and lies 1.1 Å off the site. At a charge of 0, with one unpaired electron and 97% of the atoms' spin on one Ce, it has 4 N at 2.18 to 2.66 Å, where B had 3 N at 1.44 Å, and lies 1.1 Å off the site. At a charge of −1, with two unpaired electrons and 74% of the atoms' spin on one Ce, it has 4 N at 2.23 to 2.59 Å, where B had 3 N at 1.44 Å, and lies 1.2 Å off the site.", "In HSE06 some of the charge is in a band at a charge of +2, so that state is left out.", "The defect's own relaxation in HSE06 gained 0.05 eV at +1, 0.03 eV at 0, 0.12 eV at −1, 0.15 eV at −2 and 0.05 eV at −3.", "At a charge of +1 the defect can capture an electron from the conduction-band bottom, which frees 3.40 eV. Its luminescence isn't settled, since its levels aren't, so these numbers are only for information. The atoms then move, by 1.2 amu^½ Å in mass-weighted distance, and give 0.59 eV to phonons, so the emission peaks at 2.80 eV. Of that relaxation, 0.13 eV is the correction for the cell's size, mostly for the ions' polarisation beyond it. The motion and its forces are only those within the cell. By the forces that set off that motion, the phonons' mean energy is 110 meV, and so the Huang–Rhys factor is 5.4. That makes the band 0.60 eV wide at half its height in the cold, and 0.61 eV at 300 K. The two states' parabolas cross 3.3 eV up, which is the classical barrier to capture without light. Any error in HSE06's gap passes into these energies.", "At a charge of −1 and −3 at least one starting structure didn't settle, or rearranged the whole cell, and is left out. Where Ce has a partly filled d or f shell, its levels are less sure, since its starting structures and spins come from semilocal functionals, and a hybrid too can misplace such a shell. Spin–orbit coupling is left out, though it is strong in the f shell of Ce.", "These further numbers aren't settled. States at a charge of −1 and −3 aren't counted, since the whole cell rearranged before the hybrid's own relaxation. If they are counted, then by HSE06's own states, at +2, +1, 0, −1, −2 and −3, (−1/−3) lies 0.15 eV below the conduction-band bottom, and the uncounted state at a charge of −1 misses being stable by 0.44 eV.", "No functional gave this defect settled charges or levels, so there are none to compare. The defect wasn't calculated in DD-RSH-CAM.", "Across a series of dopants on B's site in this crystal, r²SCAN+rVV10, HSE06 and DD-RSH-CAM mostly agree on the trend of the levels that all three give as values. Among 12 dopants, 66 pairs of those levels have the same charges and lie at least 5% of the gap apart in some functional, and all three put 54 of these pairs in the same order. That leaves out any level that one of them doesn't settle, on which they may agree less. On whether a dopant can turn positive, negative, both or neither anywhere in the gap, they agree for 9 of the 9 whose stable charges all three give."]}, "run_times": {"this_property": ["Our DFT code, r²SCAN single point, 2 runs (4 atoms): 3 s (324 k-points) and 7 s (1,350 k-points) on 4 vCPUs.", "Our DFT code, r²SCAN single point with band energies, 4 runs (4 atoms): from 2 s (720 k-points, bands at 4 k-points) to 4 s (324 k-points, bands at 140 k-points) on 4 vCPUs, summing to 12 s.", "Our DFT code, HSE06 single point with band energies (4 atoms, 192 k-points, bands at 6 k-points): 12 s on 16 vCPUs (AMD EPYC).", "Our DFT code, r²SCAN DFPT Γ-point phonons, permittivity and Born charges with their ground state (4 atoms, 324 k-points, further k-points of its own for the field's response): 8 s on 4 vCPUs (Intel Xeon 6975P-C).", "pydefect, finite-size charge corrections, 34 runs: 2 to 3 s each on 4 vCPUs, summing to 91 s.", "Its runs, timed or not, include those on the perfect crystal, and the semilocal search for the defect's structures."]}}